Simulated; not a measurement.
{"formula": "Al2O3", "space_group": "R-3c", "property": "surface energy and band edges", "of": {"face": "(0 0 0 1)", "termination": "Al, with 3 O at 0.84 Å beneath it as cut"}, "method": {"name": "r²SCAN on a slab, with HSE06 for the band edges that are marked so", "program": "dft", "known_error": "In our tests on ten faces, ionisation energies were on average 0.4 eV off in HSE06 and 0.8 in r²SCAN, and up to 1.1 and 1.7 too low (MgO), and seven faces' affinities 0.3 and 0.4 eV off on average, and up to 0.9 and 1.2; the surface energy is untested."}, "notes": ["The band edges are the crystal's own, and leave out the face's states in the gap.", "The cut breaks 30.6 Al–O (1.97 Å) bonds per nm², for the two new faces together.", "The slab is bare and stoichiometric. A learned potential (PET-OMat) chose its cut and starting positions, from which r²SCAN relaxed it, with its middle held. A reconstruction may have been missed.", "The remaining notes are on the crystal's structure and ground state.", "The gap in r²SCAN is typically 20 to 30% too narrow, by our tests."], "caution": "Some of these results are doubtful; see the notes after them.", "structure": {"cell": {"a": 4.759, "c": 12.995}, "sites": [["Al", "12c", 0, 0, 0.1481], ["O", "18e", 0.3064, 0, 0.25]], "relaxed_in": "r²SCAN", "starting_structure": "a measured one from the Crystallography Open Database", "slab": {"atoms": 50, "thickness_A": 21.7, "surface_cell": {"a": 4.76, "b": 4.76, "gamma": 120.0}}}, "values": {"surface_energy_J_per_m2": 1.88, "ionisation_energy_eV": 6.69, "electron_affinity_eV": -0.45, "ionisation_energy_hse06_eV": 7.41, "electron_affinity_hse06_eV": -0.69, "gap_at_face_eV": 5.54, "empty_surface_states_below_conduction_bottom_eV": 1.59, "tensile_surface_stress_averaged_over_directions_N_per_m": -4.3, "outer_atoms_move_out_from_slab_middle_A": {"Al": -0.7}}, "measured": ["Measured on Al2O3 (phase not stated): electron affinity 1.92 eV.", "Measured on Al2O3 (amorphous): electron affinity 3 eV.", "Measured on Al2O3 (R-3c): mean surface energy 1 J/m² (from equilibrium with liquid nickel, sessile drop)."], "ground_state": {"method": "r²SCAN", "program": "dft", "energy_above_hull_meV_per_atom": 0, "magnetic_order": "none"}, "notes_on_the_results": {"notes": ["The gap is wider than any in our tests, so the band edges may be off by more than in those."]}, "run_times": {"this_property": ["The learned potential PET-OMat, first guess at the structure, which DFT may not use (10 atoms): 11 s on 4 vCPUs (AMD EPYC).", "The learned potential PET-OMat, screening and relaxations of candidate slabs, 3 runs (at most 128 atoms): from 61 s (1 face) to 5.0 min (13 faces) on 16 vCPUs, summing to 7.3 min.", "r²SCAN relaxation in a fixed cell, 6 runs (16 k-points, cell with vacuum): from 20 s (30 atoms, 5 steps) to 2.1 min (50 atoms, 8 steps) on 16 vCPUs, summing to 5.5 min.", "r²SCAN single point, 8 runs: from 3 s (10 atoms, 140 k-points) to 20 s (30 atoms, 25 k-points, cell with vacuum) on 4 vCPUs, summing to 84 s.", "r²SCAN single point, 4 runs (cell with vacuum): from 7 s to 37 s (both of those: 50 atoms, 20 k-points) on 16 vCPUs, summing to 61 s.", "r²SCAN single point with band energies, 3 runs (50 atoms, cell with vacuum): from 15 s (20 k-points, bands at 28 k-points) to 56 s (20 k-points, bands at 38 k-points) on 16 vCPUs (AMD EPYC), summing to 94 s.", "r²SCAN single point with band energies, 2 runs (10 atoms, bands at 1 k-point): 5 s (4×4×4 k-mesh) and 5 s (108 k-points) on 4 vCPUs (Intel Xeon).", "HSE06 single point with band energies (10 atoms, 4×4×4 k-mesh, bands at 1 k-point): 11 s on 16 vCPUs (Intel Xeon).", "HSE06 single point, 3 runs (30 atoms, 9 k-points, cell with vacuum): 30 s to 2.5 min each on 16 vCPUs, summing to 3.8 min.", "Together these used 5.3 vCPU-hours.", "These runs were for 3 cuts of its faces together."]}}